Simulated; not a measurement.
{"formula": "Sc2HfP", "space_group": "Cmcm", "property": "relaxed structure and formation energy", "method": {"name": "r²SCAN", "program": "dft", "known_error": "On compounds other than oxides and halides in our tests, it missed measured formation enthalpies by 0.06 eV per atom and volumes by 1.6% on average. Its competing phases and elements may have used any of our builds. Put on one zero, their energies agreed within 0.13 meV per atom in nine of ten, but about one magnetic run in fifty ended in another state."}, "notes": ["A learned potential took the relaxation's first steps, and DFT finished it. No distortion of lower symmetry was looked for, except any that an order of spins or orbitals brings, so the crystal may be unstable against one.", "The values with spin–orbit coupling rest on a further run, with no atom moved. All the others leave it out.", "The hull is built from a list of measured and predicted phases of these elements, in the same method. Most of those were relaxed by a learned potential and then loosely by DFT, which in a few left the potential's cell as it was.", "In our tests the cohesive energies of 22 transition metals missed by 0.4 eV per atom on average, and a compound carries its elements' errors in proportion.", "The states at the Fermi level are averaged over about 0.1 eV.", "The formation energy is relative to hcp Sc (ferromagnetic in r²SCAN, unlike the real metal; the moments lower that metal by about 40 meV per Sc atom), hcp Hf and black P (measured enthalpies usually start from red P or else from white P, which lies higher).", "Our list of phases has no other structure of this formula, so none was compared."], "values": {"formation_energy_eV_per_atom": -0.836, "energy_above_hull_meV_per_atom": 57, "cohesive_energy_eV_per_atom": 5.29, "band_gap_eV": 0.0, "states_at_fermi_level_per_eV_per_atom": 0.66, "unenhanced_sommerfeld_coefficient_mJ_per_K2_per_mol_of_atoms": 1.56, "density_g_per_cm3": 6.31, "volume_Å3_per_atom": 19.7, "magnetic_order": "none", "formation_energy_with_spin_orbit_eV_per_atom": -0.835, "band_gap_with_spin_orbit_eV": 0.0, "states_at_fermi_level_with_spin_orbit_per_eV_per_atom": 0.66, "dimensions_of_bonding": 3, "is_polar": false, "nearest_neighbours_Å": {"Hf–P": 2.69, "Sc–P": 2.69}, "neighbours": {"Sc": "3 P (2 at 2.69 and 1 at 2.78 Å), 6 Sc at 3.05 to 3.57 Å and 5 Hf (2 at 3.16, 2 at 3.28 and 1 at 3.54 Å)", "Hf": "3 P (2 at 2.69 and 1 at 3.29 Å, the nearest two 83° apart), 10 Sc (4 at 3.16, 4 at 3.28 and 2 at 3.54 Å) and 2 Hf at 3.57 Å", "P": "3 Hf (2 at 2.69 and 1 at 3.29 Å) and 6 Sc (4 at 2.69 and 2 at 2.78 Å)"}, "lowest_mixture_of_other_formulas": [{"formula": "Sc3P2", "space_group": "Pnma", "share_of_atoms": 0.5, "formation_energy_eV_per_atom": -1.425, "structure_is_from": "the Materials Project"}, {"formula": "ScHf5", "space_group": "P-62m", "share_of_atoms": 0.3, "formation_energy_eV_per_atom": -0.006, "structure_is_from": "the Materials Project"}, {"formula": "Sc3P", "space_group": "Pnma", "share_of_atoms": 0.2, "formation_energy_eV_per_atom": -0.893, "structure_is_from": "the Materials Project"}], "energy_above_that_mixture_meV_per_atom": 57}, "structure": {"cell": {"a": 3.572, "b": 10.6, "c": 8.327}, "sites": [["Sc", "8f", 0, 0.1396, 0.0484], ["Hf", "4c", 0, 0.4333, 0.25], ["P", "4c", 0, 0.7438, 0.25]], "relaxed_in": "r²SCAN", "before_relaxation": {"source": "a calculated one from the Alexandria database", "space_group": "Cmcm", "cell": {"a": 3.572, "b": 10.615, "c": 8.321}, "sites": [["Sc", "8f", 0, 0.139, 0.0487], ["Hf", "4c", 0, 0.4337, 0.25], ["P", "4c", 0, 0.7447, 0.25]]}}, "notes_on_the_results": {"notes": ["Through its 3 P, Sc shares edges with 3 Sc and 1 Hf, and corners with 9 Sc (Sc–P–Sc 83 to 138°) and 7 Hf. Through its 3 P, Hf shares edges with 2 Sc, and corners with 14 Sc and 6 Hf (Hf–P–Hf 83 to 138°).", "No lower state came from starting with parallel or opposed spins."]}, "run_times": {"relaxation_and_ground_state": ["The learned potential PET-MAD, first guess at the structure, which DFT may not use (8 atoms): 11 s on 4 vCPUs (Intel Xeon).", "r²SCAN single point, 9 runs (8 atoms): from 10 s (240 k-points, light settings) to 25 s (240 k-points, spin-polarised, light settings) on 4 vCPUs (AMD EPYC), summing to 2.4 min.", "r²SCAN single point, 3 runs (spin-polarised, light settings): from 9 s (8 atoms, 240 k-points) to 36 s (16 atoms, 150 k-points) on 16 vCPUs (AMD EPYC), summing to 60 s.", "r²SCAN relaxation (8 atoms, 288 k-points, 7 steps): 13 s on 16 vCPUs (AMD EPYC).", "r²SCAN single point with band energies (8 atoms, 288 k-points, bands at 238 k-points): 10 s on 16 vCPUs (AMD EPYC).", "r²SCAN single point with density of states (8 atoms, 108 k-points, 864-point k-mesh for the density of states): 21 s on 4 vCPUs (AMD EPYC).", "r²SCAN+SOC single point with density of states (8 atoms, 108 k-points, 864-point k-mesh for the density of states): 21 s on 16 vCPUs (AMD EPYC).", "Together these used 40 vCPU-minutes."]}}